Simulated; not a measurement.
{"formula": "YNi4Pd8", "space_group": "I4/mmm", "property": "relaxed structure and formation energy", "method": {"name": "r²SCAN", "program": "dft", "known_error": "On magnetic metals in our tests, it missed measured formation enthalpies by 0.08 eV per atom and volumes by 2% on average. Its competing phases and elements may have used any of our builds. Put on one zero, their energies agreed within 0.13 meV per atom in nine of ten, but about one magnetic run in fifty ended in another state."}, "notes": ["A learned potential took the relaxation's first steps, and DFT finished it. No distortion of lower symmetry was looked for, except any that an order of spins or orbitals brings, so the crystal may be unstable against one.", "The hull is built from a list of measured and predicted phases of these elements, in the same method. Most of those were relaxed by a learned potential and then loosely by DFT, which in a few left the potential's cell as it was.", "In our tests the cohesive energies of 22 transition metals missed by 0.4 eV per atom on average, and a compound carries its elements' errors in proportion.", "The states at the Fermi level are averaged over about 0.1 eV.", "A label such as Pd1 counts that element's sites, in the structure's order.", "The formation energy is relative to hcp Y (ferromagnetic in r²SCAN, unlike the real metal; the moments lower that metal by about 40 meV per Y atom), ferromagnetic fcc Ni and fcc Pd (ferromagnetic in r²SCAN, unlike the real metal; the moments lower that metal by about 10 meV per Pd atom).", "Our list of phases has no other structure of this formula, so none was compared.", "r²SCAN can give a metal moments that are too large, or that the real one lacks, and can choose the wrong order."], "structure": {"cell": {"a": 8.753, "c": 4.975}, "sites": [["Y", "2a", 0, 0, 0], ["Ni", "8f", 0.25, 0.25, 0.25], ["Pd", "8i", 0.3452, 0, 0], ["Pd", "8j", 0.2815, 0.5, 0]], "relaxed_in": "r²SCAN", "before_relaxation": {"source": "a calculated one from the Alexandria database", "space_group": "I4/mmm", "cell": {"a": 8.85, "c": 5.009}, "sites": [["Y", "2a", 0, 0, 0], ["Ni", "8f", 0.25, 0.25, 0.25], ["Pd", "8i", 0.3451, 0, 0], ["Pd", "8j", 0.2824, 0.5, 0]]}}, "values": {"formation_energy_eV_per_atom": -0.254, "energy_above_hull_meV_per_atom": 29, "cohesive_energy_eV_per_atom": 4.53, "band_gap_eV": 0.0, "states_at_fermi_level_per_eV_per_atom": 0.73, "unenhanced_sommerfeld_coefficient_mJ_per_K2_per_mol_of_atoms": 1.73, "density_g_per_cm3": 10.24, "volume_Å3_per_atom": 14.66, "magnetic_order": "ferromagnetic", "kind_of_order_is_decided_in_this_method": true, "net_moment_μB_per_formula_unit": 4.87, "dimensions_of_bonding": 3, "is_polar": false, "nearest_neighbours_Å": {"Ni–Ni": 2.49, "Ni–Pd": 2.53, "Y–Pd": 3.02}, "neighbours": {"Y": "12 Pd (4 at 3.02 and 8 at 3.14 Å) and 8 Ni at 3.34 Å", "Ni": "2 Ni at 2.49 Å, 8 Pd (4 at 2.53 and 4 at 2.65 Å) and 2 Y at 3.34 Å [icosahedron]", "Pd1": "4 Ni at 2.65 Å, 9 Pd at 2.71 to 3.14 Å and 1 Y at 3.02 Å", "Pd2": "4 Ni at 2.53 Å, 6 Pd (2 at 2.70, 2 at 2.72 and 2 at 2.81 Å) and 2 Y at 3.14 Å [distorted icosahedron]"}, "lowest_mixture_of_other_formulas": [{"formula": "NiPd3", "space_group": "P4/mmm", "share_of_atoms": 0.513, "formation_energy_eV_per_atom": -0.023, "structure_is_by_analogy": true}, {"formula": "YPd3", "space_group": "Pm-3m", "share_of_atoms": 0.308, "formation_energy_eV_per_atom": -0.883, "structure_is_from": "the Materials Project"}, {"formula": "Ni", "share_of_atoms": 0.179}], "energy_above_that_mixture_meV_per_atom": 29}, "run_times": {"relaxation_and_ground_state": ["The learned potential PET-OMat, first guess at the structure, which DFT may not use (13 atoms): 10 s on 4 vCPUs (AMD EPYC).", "r²SCAN single point, 5 runs (13 atoms): from 13 s (160 k-points, light settings) to 31 s (192 k-points, spin-polarised, light settings) on 4 vCPUs (AMD EPYC), summing to 2.0 min.", "r²SCAN single point, 11 runs (spin-polarised): from 21 s (13 atoms, 500 k-points) to 2.7 min (26 atoms, 96 k-points, light settings) on 16 vCPUs (AMD EPYC), summing to 11 min.", "r²SCAN relaxation, 2 runs (spin-polarised): 18 s (13 atoms, 180 k-points, 4 steps) and 78 s (26 atoms, 90 k-points, 5 steps) on 16 vCPUs (AMD EPYC).", "r²SCAN single point with band energies (13 atoms, 500 k-points, bands at 140 k-points, spin-polarised): 35 s on 16 vCPUs (AMD EPYC).", "Together these used 3.6 vCPU-hours."]}}